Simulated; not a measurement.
{"formula": "Sr4Sn4O11", "space_group": "Pm", "property": "band gap", "method": {"name": "HSE06, without phonons or spin–orbit coupling, but for the values that name the coupling", "program": "dft", "known_error": "In our tests on 31 oxides and halides of Zn, Cd, Ga, In, Ge, Sn or Sb, HSE06's gap was nearly always narrower than the measured one, by 0.55 eV on average."}, "notes": ["The change that spin–orbit coupling makes to the gap is from HSE06 made self-consistent with it.", "Coordinates of k are in the reciprocal axes of the conventional cell."], "structure": {"cell": {"a": 5.796, "b": 7.876, "c": 5.824, "beta": 90.27}, "sites": [["Sr", "1a", 0, 0, 0], ["Sr", "1a", 0.4947, 0, 0.5038], ["Sr", "1b", 0.5007, 0.5, 0.5618], ["Sr", "1b", 0.9846, 0.5, 0.0569], ["Sn", "2c", 0.4938, 0.2506, 0.0311], ["Sn", "2c", 0.997, 0.26, 0.5311], ["O", "1a", 0.5684, 0, 0.0539], ["O", "1a", 0.9301, 0, 0.5417], ["O", "1b", 0.4169, 0.5, 0.0055], ["O", "2c", 0.2144, 0.2208, 0.2479], ["O", "2c", 0.2789, 0.213, 0.7504], ["O", "2c", 0.7117, 0.2925, 0.3091], ["O", "2c", 0.772, 0.2866, 0.8119]], "relaxed_in": "r²SCAN", "starting_structure": "a calculated one from the Open Quantum Materials Database"}, "values": {"band_gap_eV": 0.63, "gap_type": "indirect", "valence_top_at": "zone-boundary point k = (0.5, 0.5, −0.5)", "conduction_bottom_at": "zone-boundary point k = (0, 0.5, 0)", "least_direct_gap_eV": 1.42, "least_direct_gap_at": "zone-boundary point k = (0, 0.5, 0)", "band_gap_with_spin_orbit_eV": 0.63, "least_direct_gap_with_spin_orbit_eV": 1.42}, "ground_state": {"method": "r²SCAN", "program": "dft", "energy_above_hull_meV_per_atom": 84, "band_gap_eV": 0.3, "band_gap_with_spin_orbit_eV": 0.3, "magnetic_order": "none"}, "run_times": {"this_property": ["HSE06 single point with band energies (19 atoms, 60 k-points, bands at 3 k-points): 51 s on 16 vCPUs (AMD EPYC).", "HSE06 single point (19 atoms, 16 k-points): 14 s on 16 vCPUs (AMD EPYC).", "HSE06+SOC single point (19 atoms, 16 k-points): 1.9 min on 16 vCPUs (AMD EPYC).", "Together these used 47 vCPU-minutes."]}}